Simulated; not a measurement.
{"formula": "LiCrSnCl6", "space_group": "P-31c", "property": "electric field gradients and quadrupole couplings", "method": {"name": "r²SCAN+U (U = 1 eV on Cr)", "program": "dft", "known_error": "In our tests on 74 crystals, none a known magnet or with a U, 83 quadrupole couplings lay typically 10% from the measured ones, but small ones can be far off, and in four salts with nearly degenerate d orbitals Fe's Mössbauer splittings were mostly 1.6 to 3 times too large."}, "notes": ["The gradients are for atoms at rest. Vzz is the tensor's principal value of largest size. A coupling is the size of eQVzz/h, for the isotope's tabulated quadrupole moment Q (Stone, IAEA, INDC(NDS)-0833, 2021).", "Spin–orbit coupling is left out, which can move the gradients at and beside Sn. In our tests it moved some heavy elements' by next to nothing, and Bi's in Bi₂Se₃ by over half.", "The gradients are those of the magnetic state, whose order, uneven filling of the orbitals or slight distortion can give a site a gradient or an asymmetry that the structure's symmetry forbids. Where it makes a site's atoms differ, the largest is given. An NQR line leaves out the hyperfine field of that order, which would split it.", "The remaining notes are on the crystal's structure and ground state.", "In our tests on five chlorides and bromides, the gap in r²SCAN with a U was up to 1.5 eV too narrow.", "r²SCAN+U can choose the wrong magnetic order, or give one to a crystal that really has none."], "caution": "Some of these results are doubtful; see the notes after them.", "values": {"sites": {"Li": {"Vzz_1e21_V_per_m2": 0.012, "asymmetry": 0.0, "isotope": "7Li", "quadrupole_coupling_size_MHz": 0.012, "highest_NQR_line_MHz": 0.006}, "Cr": {"Vzz_1e21_V_per_m2": 0.009, "asymmetry": 0.94, "isotope": "53Cr", "quadrupole_coupling_size_MHz": 0.032, "highest_NQR_line_MHz": 0.018}, "Sn": {"Vzz_1e21_V_per_m2": -1.39, "asymmetry": 0.0}, "Cl": {"Vzz_1e21_V_per_m2": 12.7, "asymmetry": 0.61, "Vzz_axis": "at 13° to its shortest bond (to Cr)", "isotope": "35Cl", "quadrupole_coupling_size_MHz": 25.2, "highest_NQR_line_MHz": 13.3}}}, "structure": {"cell": {"a": 6.373, "c": 12.058}, "sites": [["Li", "2c", "1/3", "2/3", 0.25], ["Cr", "2d", "2/3", "1/3", 0.25], ["Sn", "2b", 0, 0, 0], ["Cl", "12i", 0.02, 0.3729, 0.6371]], "relaxed_in": "r²SCAN+U (U = 1 eV on Cr)", "starting_structure": "a calculated one from the Alexandria database"}, "ground_state": {"method": "r²SCAN+U", "program": "dft", "energy_above_hull_meV_per_atom": 35, "magnetic_order": "antiferromagnetic"}, "notes_on_the_results": {"notes": ["By Löwdin's projections, Cl's p orbital along the axis of Vzz holds 1.69 electrons, and the two across it 1.91 each on average. These counts move charge from anions to cations, so they compare only between sites with like neighbours, and to about 0.03 electron. In our tests such counts followed large changes of a gradient, but not always those of about 10%.", "Where the asymmetry is near 1, Vzz's sign and axis say little."]}, "run_times": {"this_property": ["r²SCAN+U single point with electric field gradients (36 atoms, 54 k-points, spin-polarised): 88 s on 16 vCPUs (Intel Xeon).", "r²SCAN+U single point (36 atoms, 54 k-points, spin-polarised): 2.8 min on 16 vCPUs (Intel Xeon).", "Together these used 67 vCPU-minutes."]}}